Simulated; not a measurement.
{"formula": "LiAl2(OH)6Br", "space_group": "P6_3/mcm", "property": "relaxed structure and formation energy", "method": {"name": "r²SCAN+rVV10", "program": "dft", "known_error": "On layered crystals in our tests, it missed measured formation enthalpies by 0.08 eV per atom and volumes by 1.9% on average. Its competing phases and elements may have used any of our builds. Put on one zero, their energies agreed within 0.13 meV per atom in nine of ten, but about one magnetic run in fifty ended in another state."}, "notes": ["A learned potential took the relaxation's first steps, and DFT finished it. No distortion of lower symmetry was looked for, except any that an order of spins or orbitals brings, so the crystal may be unstable against one.", "The hull is built from a list of measured and predicted phases of these elements, in the same method. Most of those were relaxed by a learned potential and then loosely by DFT, which in a few left the potential's cell as it was.", "The formation energy leaves out zero-point energy, which matters with so much hydrogen.", "Our list of phases has no other structure of this formula, so none was compared.", "The relaxed crystal is itself among the listed phases, one from the Materials Project.", "The gap in r²SCAN+rVV10 is typically 20 to 30% too narrow, by our tests."], "caution": "Some of these results are doubtful; see the notes after them.", "values": {"formation_energy_eV_per_atom": -1.92, "energy_above_hull_meV_per_atom": 0, "cohesive_energy_eV_per_atom": 4.53, "band_gap_eV": 5.09, "density_g_per_cm3": 2.43, "volume_Å3_per_atom": 10.38, "magnetic_order": "none", "dimensions_of_bonding": 2, "is_polar": false, "nearest_neighbours_Å": {"O–H": 0.97, "Al–O": 1.89, "Li–O": 2.09, "H–Br": 2.43}, "neighbours": {"Li": "6 O at 2.09 Å [LiO₆ octahedron, angles 80 to 100°]", "Al": "6 O at 1.89 Å [AlO₆ octahedron, angles 78 to 96°]", "O": "1 H at 0.97 Å, 2 Al at 1.89 Å and 1 Li at 2.09 Å", "H": "1 O at 0.97 Å, facing 1 Br at 2.43 Å (O–H···Br 152°)", "Br": "6 H at 2.43 Å"}, "shortest_distances_of_other_pairs_Å": {"Li–Al": 2.93, "Al–Al": 2.93}, "lowest_mixture_of_other_formulas": [{"formula": "AlO(OH)", "space_group": "Pnma", "share_of_atoms": 0.5, "formation_energy_eV_per_atom": -2.55, "structure_is_from": "the Materials Project"}, {"formula": "LiBr·2H2O", "space_group": "P2_1/c", "share_of_atoms": 0.5, "formation_energy_eV_per_atom": -1.27, "structure_is_by_analogy": true}], "energy_above_that_mixture_meV_per_atom": -10}, "structure": {"cell": {"a": 5.078, "c": 14.88}, "sites": [["Li", "2b", 0, 0, 0], ["Al", "4d", "1/3", "2/3", 0], ["O", "12k", 0.3653, 0, 0.0653], ["H", "12k", 0.3199, 0, 0.1285], ["Br", "2a", 0, 0, 0.25]], "relaxed_in": "r²SCAN+rVV10", "before_relaxation": {"source": "a calculated one from the Materials Project", "space_group": "P6_3/mcm", "cell": {"a": 5.203, "c": 14.532}, "sites": [["Li", "2b", 0, 0, 0], ["Al", "4d", "1/3", "2/3", 0], ["O", "12k", 0.3691, 0, 0.067], ["H", "12k", 0.3145, 0, 0.1318], ["Br", "2a", 0, 0, 0.25]]}}, "notes_on_the_results": {"notes": ["Through its 6 O, Li shares edges with 6 Al. Through its 6 O, Al shares edges with 3 Li and 3 Al. That count leaves out Br.", "The strongest bonds, judged by their lengths, form layers and single Br atoms, and the shortest contact between those is H–Br at 2.43 Å. Between atoms other than H it is O–Br at 3.32 Å.", "The formation energy is relative to bcc Li, fcc Al, O₂ molecules, H₂ molecules and solid Br₂.", "No moments survive from a start with parallel spins.", "Whether the band gap is direct is left open, since the calculated cell is nearly 3 copies of a smaller one, whose bands it folds together."]}, "run_times": {"relaxation_and_ground_state": ["The learned potential PET-MAD, first guess at the structure, which DFT may not use (32 atoms): 11 s on 4 vCPUs (Intel Xeon).", "r²SCAN+rVV10 single point (32 atoms, 50 k-points, spin-polarised): 21 s on 4 vCPUs (Intel Xeon 6975P-C).", "r²SCAN+rVV10 relaxation, 2 runs (32 atoms): 16 s (192 k-points, 2 steps) and 33 s (50 k-points, 9 steps) on 4 vCPUs (Intel Xeon).", "r²SCAN+rVV10 single point with band energies, 2 runs (32 atoms, 50 k-points): 9 s (bands at 3 k-points) and 18 s (bands at 38 k-points) on 4 vCPUs (Intel Xeon).", "Together these used 7.2 vCPU-minutes."]}}